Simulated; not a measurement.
{"formula": "SrSn2Se4", "space_group": "I222", "property": "Mössbauer parameters", "of": {"nucleus": "119Sn"}, "method": {"name": "r²SCAN+rVV10", "program": "dft", "known_error": "In our tests its isomer shifts missed 27 measured ones by 0.12 mm/s on average, and its splittings were typically a quarter off, and too large for tin(II)."}, "notes": ["The parameters are for atoms at rest. Velocities are for the γ ray of 23.87 keV. The splitting has the sign of eQVzz, for the excited level's tabulated quadrupole moment Q of −132 mb (Stone, IAEA, INDC(NDS)-0833, 2021). A site's number counts its element's sites in the structure's order.", "The isomer shift is against CaSnO₃ or SnO₂, from the density at the nucleus by a straight line that is fitted to the measured shifts of 27 sites. How well it ranks similar crystals hasn't been tested.", "Spin–orbit coupling is left out, which can move the gradients at and beside Sn. In our tests it moved some heavy elements' by next to nothing, and Bi's in Bi₂Se₃ by over half.", "The remaining notes are on the crystal's structure and ground state.", "The gap in r²SCAN+rVV10 is typically 20 to 30% too narrow, by our tests."], "structure": {"cell": {"a": 7.185, "b": 7.503, "c": 7.637}, "sites": [["Sr", "2a", 0, 0, 0], ["Sn", "2c", 0, 0, 0.5], ["Sn", "2d", 0, 0.5, 0], ["Se", "8k", 0.2069, 0.1957, 0.6905]], "relaxed_in": "r²SCAN+rVV10", "starting_structure": "a calculated one from the Alexandria database"}, "values": {"sites": {"Sn1": {"isomer_shift_mm_per_s": 1.59, "quadrupole_splitting_mm_per_s": -0.09, "Vzz_1e21_V_per_m2": 1.05, "asymmetry": 0.15, "Vzz_axis": "along c"}, "Sn2": {"isomer_shift_mm_per_s": 3.81, "quadrupole_splitting_mm_per_s": 0.49, "Vzz_1e21_V_per_m2": -5.59, "asymmetry": 0.62, "Vzz_axis": "along a"}}, "mean_isomer_shift_mm_per_s": 2.7}, "ground_state": {"method": "r²SCAN+rVV10", "program": "dft", "energy_above_hull_meV_per_atom": 116, "magnetic_order": "none"}, "notes_on_the_results": {"notes": ["By Löwdin's projections, Sn1's valence shell holds 1.24 s and 2.08 p electrons, of which the p orbital along the axis of Vzz holds 0.70 electrons, and the two across it 0.69 each on average; Sn2's valence shell holds 1.86 s and 1.65 p electrons, of which the p orbital along the axis of Vzz holds 0.57 electrons, and the two across it 0.54 each on average. These counts move charge from anions to cations, so they compare only between sites with like neighbours, and to about 0.03 electron. In our tests an imbalance of under 0.2 electron followed the gradient poorly. In a few test crystals an s electron was worth about +3.6 mm/s of shift, and a p electron −0.4.", "The remaining notes are on the crystal's structure and ground state.", "The crystal's relaxation began in space group C2 with 7 atoms in the primitive cell, and ended within 0.03 Å of the higher symmetry of space group I222.", "Another structure of this formula, in space group Fdd2, lies 69 meV per atom below the crystal."]}, "run_times": {"this_property": ["r²SCAN+rVV10 single point with electric field gradients (7 atoms, 192 k-points): 18 s on 4 vCPUs (AMD EPYC).", "r²SCAN+rVV10 single point (7 atoms, 192 k-points): 24 s on 4 vCPUs (AMD EPYC).", "Together these used 2.8 vCPU-minutes."]}}